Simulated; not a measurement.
{"formula": "Ba2MnTiO6", "space_group": "Fm-3m", "property": "electric field gradients and quadrupole couplings", "method": {"name": "r²SCAN+U (U = 1.7 eV on Mn and 1.4 eV on Ti)", "program": "dft", "known_error": "In our tests on 74 crystals, none a known magnet or with a U, 83 quadrupole couplings lay typically 10% from the measured ones, but small ones can be far off, and in four salts with nearly degenerate d orbitals Fe's Mössbauer splittings were mostly 1.6 to 3 times too large."}, "notes": ["The gradients are for atoms at rest. Vzz is the tensor's principal value of largest size. A coupling is the size of eQVzz/h, for the isotope's tabulated quadrupole moment Q (Stone, IAEA, INDC(NDS)-0833, 2021).", "The gradients are those of the magnetic state, whose order, uneven filling of the orbitals or slight distortion can give a site a gradient or an asymmetry that the structure's symmetry forbids. Where it makes a site's atoms differ, the largest is given. An NQR line leaves out the hyperfine field of that order, which would split it.", "The remaining notes are on the crystal's structure and ground state.", "In our tests on oxides, the gap in r²SCAN with a U missed measured ones by 0.5 eV on average, and was about as often too wide as too narrow.", "r²SCAN+U can choose the wrong magnetic order, or give one to a crystal that really has none."], "caution": "The crystal's structure or ground state is in some doubt; see the notes after the results.", "structure": {"cell": {"a": 7.899}, "sites": [["Ba", "8c", 0.25, 0.25, 0.25], ["Mn", "4a", 0, 0, 0], ["Ti", "4b", 0.5, 0.5, 0.5], ["O", "24e", 0.2471, 0, 0]], "relaxed_in": "r²SCAN+U (U = 1.7 eV on Mn and 1.4 eV on Ti)", "starting_structure": "a calculated one from the Alexandria database"}, "values": {"sites": {"Ba": {"Vzz_1e21_V_per_m2": 0.0}, "Mn": {"Vzz_1e21_V_per_m2": 0.062, "asymmetry": 0.0, "isotope": "55Mn", "quadrupole_coupling_size_MHz": 0.497, "highest_NQR_line_MHz": 0.149}, "Ti": {"Vzz_1e21_V_per_m2": 0.009, "asymmetry": 0.0, "isotope": "49Ti", "quadrupole_coupling_size_MHz": 0.054, "highest_NQR_line_MHz": 0.012}, "O": {"Vzz_1e21_V_per_m2": 8.9, "asymmetry": 0.0, "Vzz_axis": "along ⟨100⟩ (along its bonds to Mn and Ti)", "isotope": "17O", "quadrupole_coupling_size_MHz": 5.51, "highest_NQR_line_MHz": 1.65}}}, "ground_state": {"method": "r²SCAN+U", "program": "dft", "energy_above_hull_meV_per_atom": 64, "magnetic_order": "antiferromagnetic"}, "notes_on_the_results": {"notes": ["Among the atoms of O, Vzz lies along 3 different directions.", "By Löwdin's projections, O's p orbital along the axis of Vzz holds 1.53 electrons, and the two across it 1.71 each on average. These counts move charge from anions to cations, so they compare only between sites with like neighbours, and to about 0.03 electron. In our tests an imbalance of under 0.2 electron followed the gradient poorly.", "The remaining notes are on the crystal's structure and ground state.", "The crystal lies 64 meV per atom above another structure of this formula, one from our own calculations in space group R3m.", "In rougher runs, whose k-points may differ, another magnetic order lies only 1.7 meV per Mn above the one that is given, and has a gap in r²SCAN+U that is about 0.5 eV narrower."]}, "run_times": {"this_property": ["r²SCAN+U single point with electric field gradients (20 atoms, 256 k-points, spin-polarised): 21 s on 16 vCPUs (AMD EPYC).", "r²SCAN+U single point (20 atoms, 256 k-points, spin-polarised): 23 s on 16 vCPUs (AMD EPYC).", "Together these used 12 vCPU-minutes."]}}